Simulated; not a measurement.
{"formula": "Li2GdYF8", "space_group": "I-4", "property": "electric field gradients and quadrupole couplings", "method": {"name": "r²SCAN", "program": "dft", "known_error": "In our tests on 74 crystals, none a known magnet or with a U, 83 quadrupole couplings lay typically 10% from the measured ones, but small ones can be far off, and in four salts with nearly degenerate d orbitals Fe's Mössbauer splittings were mostly 1.6 to 3 times too large."}, "notes": ["The gradients are for atoms at rest. Vzz is the tensor's principal value of largest size. A coupling is the size of eQVzz/h, for the isotope's tabulated quadrupole moment Q (Stone, IAEA, INDC(NDS)-0833, 2021). A site's number counts its element's sites in the structure's order.", "Spin–orbit coupling is left out, which can move the gradients at and beside Gd. In our tests it moved some heavy elements' by next to nothing, and Bi's in Bi₂Se₃ by over half.", "The gradient at Gd is less sure than the known error says: in our tests on three metals, Gd's was 0.4 to 1.6 times the measured one.", "The gradients are those of the magnetic state, whose order, uneven filling of the orbitals or slight distortion can give a site a gradient or an asymmetry that the structure's symmetry forbids. Where it makes a site's atoms differ, the largest is given. An NQR line leaves out the hyperfine field of that order, which would split it.", "The remaining notes are on the crystal's structure and ground state.", "The gap of a halide in r²SCAN is typically 25 to 35% too narrow, by our tests.", "r²SCAN can choose the wrong magnetic order, or give one to a crystal that really has none."], "caution": "The crystal's structure or ground state is in some doubt; see the notes after the results.", "structure": {"cell": {"a": 5.183, "c": 10.843}, "sites": [["Li", "2a", 0, 0, 0], ["Li", "2c", 0, 0.5, 0.25], ["Gd", "2b", 0, 0, 0.5], ["Y", "2d", 0, 0.5, 0.75], ["F", "8g", 0.1587, 0.2795, 0.9179], ["F", "8g", 0.1653, 0.7795, 0.3292]], "relaxed_in": "r²SCAN", "starting_structure": "a calculated one from the Alexandria database"}, "values": {"sites": {"Li1": {"Vzz_1e21_V_per_m2": 0.098, "asymmetry": 0.0, "Vzz_axis": "along c", "isotope": "7Li", "quadrupole_coupling_size_MHz": 0.095, "highest_NQR_line_MHz": 0.047}, "Li2": {"Vzz_1e21_V_per_m2": 0.125, "asymmetry": 0.0, "Vzz_axis": "along c", "isotope": "7Li", "quadrupole_coupling_size_MHz": 0.121, "highest_NQR_line_MHz": 0.061}, "Gd": {"Vzz_1e21_V_per_m2": -7.19, "asymmetry": 0.0, "isotope": "155Gd", "quadrupole_coupling_size_MHz": 221, "highest_NQR_line_MHz": 110}, "Y": {"Vzz_1e21_V_per_m2": -2.86, "asymmetry": 0.0}, "F1": {"Vzz_1e21_V_per_m2": -3.09, "asymmetry": 0.34}, "F2": {"Vzz_1e21_V_per_m2": -3.22, "asymmetry": 0.36}}}, "ground_state": {"method": "r²SCAN", "program": "dft", "energy_above_hull_meV_per_atom": 2, "magnetic_order": "ferromagnetic", "kind_of_order_is_decided_in_this_method": false}, "notes_on_the_results": {"notes": ["The remaining notes are on the crystal's structure and ground state.", "The magnetic order is undecided, since the lowest states are too close to rank with confidence."]}, "run_times": {"this_property": ["r²SCAN single point with electric field gradients (12 atoms, 256 k-points, spin-polarised): 99 s on 4 vCPUs (Intel Xeon)."]}}